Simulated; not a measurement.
{"formula": "Ca2HfSnN4", "space_group": "P2/m", "property": "electronic permittivity and Born charges", "method": {"name": "HSE06 perturbation theory, with the ions held, on the structure from r²SCAN", "program": "dft", "known_error": "In our tests of HSE06 on 19 crystals without moments, the electronic permittivity was typically 2% from the measured one, and at worst 35% too low."}, "notes": ["The indices and the reflectance, at normal incidence, hold well below the gap and above the vibrations, and the polarisability is by Clausius and Mossotti's relation. A single permittivity is a mean over directions, and the single index and the reflectance follow from the mean electronic permittivity. The principal indices are listed lowest first, and the birefringence is their spread.", "Tensors have x along a and y in the plane of a and b, and a Born tensor is that of the atom at its site's listed position, with a row for each direction of the field. An element's sites are numbered in the structure's order.", "The structure's stability wasn't tested in HSE06.", "The values leave out spin–orbit coupling.", "The remaining notes are on the crystal's structure and ground state.", "The gap in r²SCAN is typically 20 to 30% too narrow, by our tests."], "values": {"electronic_permittivity": 6.72, "refractive_index": 2.59, "principal_refractive_indices": [2.419, 2.652, 2.694], "birefringence": 0.275, "reflectance_below_the_gap": 0.196, "electronic_polarisability_Å3_per_formula_unit": 16.4, "electronic_permittivity_tensor": [[7.02, 0, 0.11], [0, 7.26, 0], [0.11, 0, 5.86]], "born_charges_e": [{"site": "Ca1", "mean": 2.55, "tensor": [[2.13, 0, 0], [0, 2.23, 0], [-0.07, 0, 3.3]]}, {"site": "Ca2", "mean": 2.54, "tensor": [[2.26, 0, 0.15], [0, 2.18, 0], [0.12, 0, 3.18]]}, {"site": "Hf", "mean": 5.15, "tensor": [[5.77, 0, 0.03], [0, 6.33, 0], [0.1, 0, 3.35]]}, {"site": "Sn", "mean": 4.0, "tensor": [[4.9, 0, -0.16], [0, 4.49, 0], [-0.04, 0, 2.6]]}, {"site": "N1", "mean": -3.74, "tensor": [[-3.7, 0, -0.23], [0, -4.26, 0], [-0.18, 0, -3.26]]}, {"site": "N2", "mean": -3.38, "tensor": [[-3.83, 0, 0.22], [0, -3.36, 0], [0.13, 0, -2.96]]}]}, "structure": {"cell": {"a": 5.728, "b": 3.281, "c": 5.915, "beta": 109.63}, "sites": [["Ca", "1a", 0, 0, 0], ["Ca", "1e", 0.5, 0.5, 0], ["Hf", "1f", 0, 0.5, 0.5], ["Sn", "1g", 0.5, 0, 0.5], ["N", "2m", 0.2302, 0, 0.719], ["N", "2n", 0.2607, 0.5, 0.2854]], "relaxed_in": "r²SCAN", "starting_structure": "a calculated one from the Alexandria database"}, "ground_state": {"method": "r²SCAN", "program": "dft", "energy_above_hull_meV_per_atom": 46, "magnetic_order": "none"}, "run_times": {"this_property": ["HSE06 single point (8 atoms, 48 k-points): 10 s on 16 vCPUs (Intel Xeon).", "HSE06 DFPT permittivity and Born charges with their ground state (8 atoms, 48 k-points, further k-points of its own for the field's response): 4.5 min on 16 vCPUs (Intel Xeon).", "Together these used 75 vCPU-minutes."]}}